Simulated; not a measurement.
{"formula": "CuGa2Al", "space_group": "P2_1/m", "property": "relaxed structure and formation energy", "method": {"name": "r²SCAN", "program": "dft", "known_error": "On alloys and other crystals with few anions or none in our tests, it missed measured formation enthalpies by 0.05 eV per atom and volumes by 1.5% on average. Its competing phases and elements may have used any of our builds. Put on one zero, their energies agreed within 0.13 meV per atom in nine of ten, but about one magnetic run in fifty ended in another state."}, "notes": ["The hull is built from a list of measured and predicted phases of these elements, in the same method. Most of those were relaxed by a learned potential and then loosely by DFT, which in a few left the potential's cell as it was.", "In our tests the cohesive energies of 22 transition metals missed by 0.4 eV per atom on average, and a compound carries its elements' errors in proportion.", "The states at the Fermi level are averaged over about 0.1 eV.", "The formation energy is relative to fcc Cu, α-Ga and fcc Al.", "Our list of phases has no other structure of this formula, so none was compared."], "values": {"formation_energy_eV_per_atom": 0.001, "energy_above_hull_meV_per_atom": 127, "cohesive_energy_eV_per_atom": 3.29, "band_gap_eV": 0.0, "states_at_fermi_level_per_eV_per_atom": 0.27, "unenhanced_sommerfeld_coefficient_mJ_per_K2_per_mol_of_atoms": 0.64, "density_g_per_cm3": 6.1, "volume_Å3_per_atom": 15.65, "magnetic_order": "none", "dimensions_of_bonding": 3, "is_polar": false, "nearest_neighbours_Å": {"Cu–Al": 2.46, "Ga–Ga": 2.49}, "neighbours": {"Cu": "3 Al (1 at 2.46 and 2 at 2.59 Å) and 6 Ga (2 at 2.57 and 4 at 2.58 Å)", "Ga": "3 Ga (1 at 2.49 and 2 at 2.69 Å), 3 Cu (1 at 2.57 and 2 at 2.58 Å) and 5 Al at 2.78 to 3.21 Å", "Al": "3 Cu (1 at 2.46 and 2 at 2.59 Å) and 10 Ga at 2.78 to 3.21 Å"}, "shortest_distances_of_other_pairs_Å": {"Cu–Cu": 3.84, "Al–Al": 3.84}, "lowest_mixture_of_other_formulas": [{"formula": "CuGaAl", "space_group": "F-43m", "share_of_atoms": 0.75, "formation_energy_eV_per_atom": -0.168, "structure_is_from": "Alexandria"}, {"formula": "Ga", "share_of_atoms": 0.25}], "energy_above_that_mixture_meV_per_atom": 127}, "structure": {"cell": {"a": 3.837, "b": 7.77, "c": 4.608, "beta": 114.31}, "sites": [["Cu", "2e", 0.2029, 0.25, 0.4072], ["Ga", "4f", 0.3551, 0.5385, 0.7122], ["Al", "2e", 0.9078, 0.25, 0.8214]], "relaxed_in": "r²SCAN", "before_relaxation": {"source": "a calculated one from the Alexandria database", "space_group": "P2_1/m", "cell": {"a": 3.716, "b": 7.518, "c": 4.917, "beta": 109.7}, "sites": [["Cu", "2e", 0.2336, 0.25, 0.4578], ["Ga", "4f", 0.3548, 0.5431, 0.7253], ["Al", "2e", 0.9486, 0.25, 0.8921]]}}, "notes_on_the_results": {"notes": ["DFT reaches this structure both by itself and after a learned potential has taken the relaxation's first steps. No distortion of lower symmetry was looked for, except any that an order of spins or orbitals brings, so the crystal may be unstable against one.", "The crystal's structure is within 0.1 Å of space group Cmcm.", "No moments survive from a start with parallel spins."]}, "run_times": {"relaxation_and_ground_state": ["The learned potential PET-MAD, first guess at the structure, which DFT may not use (8 atoms): 13 s on 4 vCPUs (AMD EPYC).", "r²SCAN single point, 4 runs (8 atoms): from 13 s (280 k-points, light settings) to 17 s (280 k-points, spin-polarised, light settings) on 4 vCPUs (Intel Xeon), summing to 63 s.", "r²SCAN relaxation, 5 runs (8 atoms): from 14 s (288 k-points, 8 steps) to 32 s (704 k-points, 7 steps) on 16 vCPUs (Intel Xeon), summing to 1.8 min.", "r²SCAN relaxation, 2 runs (8 atoms): 25 s (126 k-points, 8 steps) and 28 s (108 k-points, 10 steps) on 4 vCPUs (Intel Xeon).", "r²SCAN single point with band energies (8 atoms, 400 k-points, bands at 534 k-points): 8 s on 16 vCPUs (Intel Xeon).", "Together these used 40 vCPU-minutes."]}}